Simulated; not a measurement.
{"formula": "HgIn2Se4", "space_group": "I-4", "property": "the gap, split-off energies, and Rashba and valley splittings of an insulator", "method": {"name": "a study of the band edges with spin–orbit coupling, starting from the crystal as relaxed in r²SCAN+rVV10", "program": "dft", "settings": {"functional": "r2SCAN"}, "run_in": "r²SCAN with spin–orbit coupling", "as_run": ["The DFT code calculated the crystal again in r²SCAN with spin–orbit coupling, self-consistently and with no atom moved."], "in_general": "The DFT code finds the band edges self-consistently with spin–orbit coupling, on the ground state's structure. A Rashba or other linear coefficient is half the slope at which the spins' branches part, from where time reversal joins them. In r²SCAN, split-off energies lie typically 5% under the measurements in Carrier and Wei (arXiv:cond-mat/0403409). One giant Rashba splitting matches Sakano's photoemission (arXiv:1205.3005). The gaps are too narrow. The DFT code gives the levels and spins. Our own scripts take their differences and slopes, and take the crystal field out of a split-off energy by Hopfield's model."}, "notes": ["The DFT code calculated the crystal again in r²SCAN with spin–orbit coupling, self-consistently and with no atom moved."], "structure": {"cell": {"a": 5.877, "c": 11.575}, "sites": [["Hg", "2a", 0, 0, 0], ["In", "2b", 0, 0, 0.5], ["In", "2c", 0, 0.5, 0.25], ["Se", "8g", 0.2217, 0.2674, 0.639]], "relaxed_in": "r²SCAN+rVV10", "starting_structure": "a measured one from the Crystallography Open Database"}, "values": {"band_gap_with_spin–orbit_coupling_in_r²SCAN_in_eV": 0.92, "split-off_energy_of_the_valence_edge_in_r²SCAN_in_eV": 0.354, "spin_splitting_at_the_valence_edge_in_r²SCAN_in_meV": 0, "linear_coefficient_of_the_valence_edge's_spin_splitting_in_r²SCAN_in_eV_Å": 0.03, "share_of_Rashba's_pattern_in_the_valence_edge's_spins_in_r²SCAN_in_%": 0, "share_of_the_valence_edge's_spins_on_one_axis_in_r²SCAN_in_%": null, "overall_share_of_the_valence_edge's_spins_on_one_axis_in_r²SCAN_in_%": null, "split-off_energy_of_the_conduction_edge_in_r²SCAN_in_eV": null, "spin_splitting_at_the_conduction_edge_in_r²SCAN_in_meV": 0, "linear_coefficient_of_the_conduction_edge's_spin_splitting_in_r²SCAN_in_eV_Å": 0.04, "share_of_Rashba's_pattern_in_the_conduction_edge's_spins_in_r²SCAN_in_%": 0, "share_of_the_conduction_edge's_spins_on_one_axis_in_r²SCAN_in_%": null, "overall_share_of_the_conduction_edge's_spins_on_one_axis_in_r²SCAN_in_%": null, "valley_splitting_of_the_valence_edge_in_r²SCAN_in_meV": 0}, "notes_on_the_results": {"notes": ["Band gap with the coupling: 0.92 eV, direct, at Γ, against 1.04 eV without it.", "Without the coupling, the valence edge at Γ has three levels within 195 meV. With it, the second pair of levels there lies 105 meV lower than the first, and the third 446 meV lower. That fits one threefold level which the crystal field has split, with a split-off energy of 354 meV, though the levels' orbitals weren't examined.", "Without the coupling, the conduction edge isn't a threefold level that lies clear of the other bands, so it gets no split-off energy.", "Spins at the valence edge: the band's two branches lie within 1 meV of each other. Near Γ they have no splitting that is linear in k, or one with a coefficient under 0.05 eV Å.", "Spins at the conduction edge: the band's two branches lie within 1 meV of each other. Near Γ they have no splitting that is linear in k, or one with a coefficient under 0.05 eV Å."]}, "run_times": {"this_calculation": ["r²SCAN single point, 2 runs (7 atoms): 7 s (4×4×4 k-mesh) and 12 s (200 k-points) on 4 vCPUs (Intel Xeon).", "r²SCAN single point with band energies, 2 runs (7 atoms, 4×4×4 k-mesh): 7 s (bands at 3 k-points) and 15 s (bands at 62 k-points) on 4 vCPUs (Intel Xeon).", "r²SCAN+SOC single point with band energies (7 atoms, 4×4×4 k-mesh, with a search for the band edges over many further k-points): 13 s on 16 vCPUs (AMD EPYC).", "Together these used 6.2 vCPU-minutes."]}}